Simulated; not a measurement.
{"formula": "Na3BN2", "space_group": "P2_1/c", "property": "orbital make-up of the electronic states", "method": {"name": "r²SCAN, with Löwdin's projections of the states", "program": "our DFT code", "known_error": "In our tests on 61 crystals, our DFT code and VASP agreed within 0.05 eV on a centre and 1 point on a share nine times in ten, but another choice of orbitals often changes a share by 10 to 60% of itself, and typically moves a centre by 0.1 eV, or by 0.3 for an early metal's d and 0.7 for a metal's p."}, "notes": ["Our DFT code projects the states on free atoms' orbitals, made orthogonal by Löwdin's method, and our own script averages over energy, so counts and shares are approximate.", "A shell's centre is the mean energy of the middle 80% of its filled states, over all its element's atoms, and its marks are the means around their 10% and 90% points. Its count includes its share of the bonds, so a formally empty shell has one too.", "What a shell has below the lowest energy that is counted, as in the 2s bands of N, O and F, is left out, so its count can be short.", "Energies are from the valence-band top, and states are counted down to −12 eV. A shell may have gaps between its marks, so its centre is a mean and needn't be a level. Weight in a distant band can pull a mark far out, and the centre too.", "The shares of the highest filled and the lowest empty state are means over any states that are degenerate with them. Those within 0.3 eV can differ, since a flatter band nearby can outweigh that state.", "The remaining notes are on the crystal's structure and ground state.", "The gap in r²SCAN is typically 20 to 30% too narrow, by our tests."], "caution": "Some of these results are doubtful; see the notes after them.", "values": {"filled_shells": {"B 2p": {"electrons_per_atom": 1.6, "centre_eV": -2.86, "lower_mark_eV": -3.5, "upper_mark_eV": -2.4}, "N 2p": {"electrons_per_atom": 4.4, "centre_eV": -1.96, "lower_mark_eV": -3.8, "upper_mark_eV": -0.2}}, "shares_within_0.3_eV_of_the_valence_band_top_percent": {"N 2p": 96, "the rest": 4}, "shares_within_0.3_eV_of_the_conduction_band_bottom_percent": {"N 2p": 2, "the rest": 97}, "shares_of_the_highest_filled_state_percent": {"N 2p": 97, "the rest": 3}, "shares_of_the_lowest_empty_state_percent": {"the rest": 100}}, "structure": {"cell": {"a": 5.679, "b": 7.887, "c": 7.819, "beta": 111.3}, "sites": [["Na", "4e", 0.24, 0.0206, 0.378], ["Na", "4e", 0.2513, 0.032, 0.9917], ["Na", "4e", 0.258, 0.7084, 0.1865], ["B", "4e", 0.2141, 0.178, 0.6764], ["N", "4e", 0.0097, 0.2204, 0.1296], ["N", "4e", 0.4173, 0.075, 0.7236]], "relaxed_in": "r²SCAN", "starting_structure": "a measured one from the Crystallography Open Database"}, "ground_state": {"method": "r²SCAN", "program": "our DFT code", "energy_above_hull_meV_per_atom": 0, "magnetic_order": "none"}, "notes_on_the_results": {"notes": ["The rest of the states lies in shells that aren't named, such as most elements' outer s, or in no orbital, as between the atoms. At the conduction-band bottom it is so large that the named shells are a poor description. Most metals' empty p shells aren't projected on, so their neighbours' counts and shares take in part of that weight.", "The remaining notes are on the crystal's structure and ground state.", "Only estimates put some other structures of this formula higher, so one may still be lower. They rest on stored DFT results in ABINIT's r²SCAN and our DFT code's r²SCAN+rVV10, shifted by a fit to the scale of our DFT code's r²SCAN. Only the shift depends on structures that a learned potential relaxed."]}, "run_times": {"this_property": ["Our DFT code, r²SCAN single point with density of states (24 atoms, 80 k-points, 616-point k-mesh for the density of states): 35 s on 16 vCPUs (AMD EPYC)."]}}